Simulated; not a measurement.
{"formula": "RbScSnCl6", "space_group": "P312", "property": "Bader charges", "method": {"name": "r²SCAN+rVV10, with Bader's analysis of the density", "program": "our DFT code", "known_error": "In our tests on over 100 crystals, our DFT code's and VASP's mean charges of an element differed by 0.01 e in the median, and by about 0.3 e at most, in perchlorates, where our DFT code's match a calculation with all the electrons."}, "notes": ["A Bader charge is not an oxidation state: in a salt it's usually smaller, and in an alloy it also counts how the atoms share the space.", "Our own script averages the atoms' charges, and gives any maximum of the density on a bond between two like atoms of a non-metal or metalloid to those atoms.", "The values leave out spin–orbit coupling.", "The remaining notes are on the crystal's structure and ground state.", "The gap of a halide in r²SCAN+rVV10 is typically 25 to 35% too narrow, by our tests."], "structure": {"cell": {"a": 7.024, "c": 6.703}, "sites": [["Rb", "1a", 0, 0, 0], ["Sc", "1d", "1/3", "2/3", 0.5], ["Sn", "1f", "2/3", "1/3", 0.5], ["Cl", "6l", 0.0348, 0.3887, 0.2827]], "relaxed_in": "r²SCAN+rVV10", "starting_structure": "a calculated one from the Alexandria database"}, "values": {"mean_charges_e": {"Rb": 0.89, "Sc": 2.02, "Sn": 1.37, "Cl": -0.71}, "mean_basin_volumes_Å3": {"Rb": 28.9, "Sc": 9.7, "Sn": 22.4, "Cl": 34.9}}, "ground_state": {"method": "r²SCAN+rVV10", "program": "our DFT code", "energy_above_hull_meV_per_atom": 44, "magnetic_order": "none"}, "notes_on_the_results": {"notes": ["The basins leave out 6% of the cell, where the density is under 0.001 electrons per bohr³."]}, "run_times": {"this_property": ["Our DFT code, r²SCAN+rVV10 single point with Bader charges (9 atoms, 150 k-points): 29 s on 4 vCPUs (Intel Xeon)."]}}